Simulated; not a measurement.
{"formula": "RbGaPH", "space_group": "P3m1", "property": "refractive index and optical absorption", "method": {"name": "r²SCAN by independent particles, moved to HSE06's gap, without excitons, local fields, phonons or spin–orbit coupling", "program": "dft", "known_error": "In our tests on 54 crystals with direct gaps over 1.2 eV, it missed the refractive index measured below the gap by 3% on average, while Abbe numbers were about a quarter too high, and absorption near the edge was often only half the measured."}, "notes": ["The onsets share the error of HSE06's gap. In our tests on 150 semiconductors to which it gave 1 to 4 eV, HSE06 missed the measured gap by 0.3 eV on average, and was up to about 1 eV too narrow in ionic ones.", "The remaining notes are on the crystal's structure and ground state.", "The gap in r²SCAN is typically 20 to 30% too narrow, by our tests."], "values": {"refractive_index_at_long_wavelengths": 2.41, "electronic_permittivity": 5.82, "refractive_index_at_589_nm": 2.63, "refractive_index_at_589_nm_by_polarisation": {"across c": 2.77, "along c": 2.32}, "birefringence_at_long_wavelengths": 0.323, "birefringence_at_589_nm": 0.445, "abbe_number": null, "onset_of_direct_absorption_at_1_per_μm_eV": 2.6, "onset_above_band_gap_eV": 0.05, "onset_of_direct_absorption_at_10_per_μm_eV": 2.99, "direct_absorption_at_589_nm_per_μm": 0, "efficiency_of_an_ideal_solar_cell_0.5_μm_thick_by_direct_absorption_percent": 10.4}, "structure": {"cell": {"a": 3.96, "c": 6.282}, "sites": [["Rb", "1a", 0, 0, 0], ["Ga", "1b", "1/3", "2/3", 0.4766], ["P", "1c", "2/3", "1/3", 0.5947], ["H", "1b", "1/3", "2/3", 0.2175]], "relaxed_in": "r²SCAN", "starting_structure": "a calculated one, made by putting other elements into a structure from the Materials Project or the Crystallography Open Database and relaxing it with the learned potential PET-OMat"}, "ground_state": {"method": "r²SCAN", "program": "dft", "energy_above_hull_meV_per_atom": 0, "magnetic_order": "none"}, "notes_on_the_results": {"notes": ["Every transition is moved up by 0.46 eV, which makes the least direct gap 2.55 eV, as in HSE06. That is also its band gap.", "The transition across r²SCAN's least direct gap, at A, is allowed: its Kane energy 2|p|²/m is 1.25 eV, as a mean over polarisations (0.00 across c and 3.7 along c). Another strong transition lies only 0.04 eV higher, and isn't counted.", "The polarisations' onsets lie close together: their spread, from where one reaches 1 per μm to where all do, is 0.04 eV.", "Up to 10 eV, the mean ε₂, smoothed by 0.1 eV, has peaks of 15 at 4.7 eV, 6.2 at 7.0 eV and 5.8 at 8.1 eV.", "The mean index rises by 0.2661 from 656 to 486 nm, for an Abbe number of 6.1, which doesn't count, since the crystal absorbs at or near those wavelengths.", "Sunlight (AM1.5G) offers 5.6 mA/cm² above the band gap of 2.55 eV, of which a film 500 nm thick on a mirror, with no reflection at its front, absorbs 5.0. With only the radiative loss of a perfect absorber with that gap, a film's efficiency would be 10.4%."]}, "run_times": {"this_property": ["HSE06 single point (4 atoms, 144 k-points): 5 s on 16 vCPUs (AMD EPYC).", "r²SCAN single point with independent-particle optics (4 atoms, 240 k-points, 31 bands, k·p interpolation between the k-points): 10 s on 4 vCPUs (AMD EPYC).", "r²SCAN single point with independent-particle optics (4 atoms, 240 k-points, 1 k-point for the optics, 8 empty bands): 4 s on 4 vCPUs (AMD EPYC).", "Together these used 2.3 vCPU-minutes."]}}